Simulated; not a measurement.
{"formula": "Dy2O3", "space_group": "Ia-3", "property": "doping limits", "method": {"name": "r²SCAN supercells of the charged native defects, at one k-point, corrected for their size, and set against HSE06's band edges, with the energies of some that come near setting a limit from a larger supercell of 160 atoms", "program": "VASP 6.6.1, with our DFT code for the band edges and the permittivity, and pydefect 0.10.1 for the correction", "known_error": "Where two crystals' limits differed by 0.75 eV or more, the one with the lower value had reached the higher measured carrier density in 26 of 26 p-type pairs, mostly against three oxides, and 36 of 47 n-type ones, and in wide gaps the limits can be too hopeful by 0.7 eV or more."}, "notes": ["The limits are from vacancies of Dy and O; interstitial Dy and O; the antisites O on Dy and Dy on O. Net charges are in brackets, with any spin. With its electrons paired, each is taken at its usual charges, or, if it has none, at growing charges of both signs, up to one that is too great for it, and beyond 4 only as far as its ions' full charges lead. Unpaired electrons are tried where one of those states has a level for them. A listed state needn't be the defect's stable one anywhere in the gap, and at a high charge may include carriers that the host traps beside it. The supercell has 80 atoms, and its images lie 10.6 Å apart. There, at one mean-value k-point, away from Γ, VASP relaxed 58 defect structures with PBEsol, and then, with r²SCAN, each defect's best at each charge that it held. A relaxation stops, often at its first step in the second functional, once it is predicted to gain under 4 meV more in the first or 8 meV in the second, and that gain is counted. One that runs out of steps may have up to 50 meV left. The size correction (after Kumagai and Oba) uses a static permittivity of 12.8.", "A limit is the Fermi level at which the first of these native defects costs nothing, and says nothing of whether a dopant dissolves or is shallow.", "The remaining notes are on the crystal's structure and ground state.", "Dy is calculated as trivalent, with its 4f electrons held in the core, so their moment and levels are left out. Its PAW file is pslibrary's, regenerated with an added f projector that was set by agreement with VASP.", "The gap in r²SCAN is usually too narrow, but the 4f levels that are left out, above all Pr's and Tb's, can really lie inside a wide gap, and make the real one narrower still."], "caution": "Some of these results are doubtful; see the notes after them.", "values": {"host_band_gap_eV": 5.48, "p_type_limit_above_valence_band_eV": 0.58, "n_type_limit_below_conduction_band_eV": -0.07, "growth_for_these_limits": "the best for each doping"}, "structure": {"cell": {"a": 10.598}, "sites": [["Dy", "8a", 0, 0, 0], ["Dy", "24d", 0.2825, 0, 0.25], ["O", "48e", 0.0986, 0.141, 0.6295]], "relaxed_in": "r²SCAN", "starting_structure": "a calculated one from the Materials Project"}, "ground_state": {"method": "r²SCAN", "program": "our DFT code", "energy_above_hull_meV_per_atom": 0, "magnetic_order_without_4f_moments": "none"}, "notes_on_the_results": {"notes": ["Aligned by the mean electrostatic potential, HSE06's valence-band top lies 0.71 eV below r²SCAN's, and its conduction-band bottom 0.25 eV above r²SCAN's, whose gap is 4.52 eV with the supercell's settings. The 4f electrons of Dy are held in the core, so any band edge, level or trapping that they would bring is left out. The chemical potentials are bounded by the crystal's competing phases, calculated in our DFT code with r²SCAN at 0 K, and by O₂ at 1000 K and 1 bar, with free energies from CODATA and the NIST-JANAF tables. Any lower form of its own formula is ignored.", "With r²SCAN, VASP also relaxed the defects that come within 0.2 eV of setting a limit in a larger supercell, of 160 atoms whose images lie 15.0 Å apart, and corrected them likewise. That changed their energies by +0.01 eV for the O vacancy (2+) and −0.13 eV for interstitial O (2−). The results include those changes, while the structures and the other defects' energies are the first cell's. The first cell alone gave a p-type limit of 0.59 eV and an n-type limit of −0.13 eV. In our tests, doubling the cell once more moved such defects' pinning levels by 0.03 eV on average, either way, and by 0.16 at most.", "p-type limit: 0.58 eV, counted from the valence-band top into the gap. With the Fermi level there, the O vacancy (2+) costs nothing. This is in the growth that favours p-type doping most, with chemical potentials, counted from the elements at 0 K, of −8.13 eV for Dy and −1.10 eV for O, in equilibrium with O₂ gas at 1000 K and 1 bar.", "In that growth, with the Fermi level at the valence-band top, the formation energies, in the order in which the donors would pin it, are −1.16 eV for the O vacancy (2+), −0.32 eV for interstitial Dy (3+), 2.04 eV for Dy on O (5+), 3.64 eV for Dy on O (4+, spin 1/2), 3.47 eV for interstitial Dy (2+, spin 1/2), 1.81 eV for the O vacancy (+, spin 1/2), 6.40 eV for Dy on O (3+), 5.09 eV for O on Dy (2+, spin 3/2), 10.27 eV for Dy on O (2+, spin 1/2), 5.75 eV for O on Dy (+, spin 1) and 14.80 eV for Dy on O (+, spin 1). Around the O vacancy (2+), its 4 nearest Dy (at first 2.25 to 2.33 Å away) move about 0.25 Å outwards.", "n-type limit: −0.07 eV, counted from the conduction-band bottom into the gap, and so inside the band. Only with the Fermi level there would interstitial O (2−) cost nothing. In a gap this wide, the error in that edge leaves it open whether n-type doping is hindered. This is in the growth that favours n-type doping most, with chemical potentials, counted from the elements at 0 K, of 0.00 eV for Dy and −6.52 eV for O, in equilibrium with elemental Dy.", "In that growth, with the Fermi level at the conduction-band bottom, the formation energies, in the order in which the acceptors would pin it, are 0.13 eV for interstitial O (2−), 2.60 eV for the Dy vacancy (3−), 5.18 eV for O on Dy (5−), 6.52 eV for Dy on O (4−, spin 3/2), 7.06 eV for O on Dy (4−, spin 1/2), 6.15 eV for Dy on O (3−, spin 1), 5.57 eV for Dy on O (2−, spin 3/2), 9.44 eV for O on Dy (3−), 6.47 eV for the Dy vacancy (2−, spin 1/2), 4.00 eV for interstitial O (−, spin 1/2), 5.93 eV for Dy on O (−, spin 1), 13.10 eV for O on Dy (2−, spin 1/2) and 16.31 eV for O on Dy (−). Where a defect costs more at a greater charge, by these energies it never takes that charge with the Fermi level in the gap. Interstitial O (2−) has 4 Dy at 2.21 Å and 6 O at 2.61 to 2.66 Å.", "HSE06 often falls short in a gap this wide. DD-RSH-CAM, a hybrid whose exact exchange follows the crystal's screening in r²SCAN, puts the band edges 6.9 eV apart, by our DFT code and without spin–orbit coupling. In oxides that is often 0.5 eV or more too wide. With its edges in place of HSE06's, the same defects would give a p-type limit of 1.64 eV and an n-type limit of 0.28 eV. In our tests on four oxides and nitrides, published n-type limits lay within about 0.2 eV of DD-RSH-CAM's, and three p-type ones between the two hybrids'.", "O on Dy (3+) is left out, since it doesn't hold that charge here, and takes electrons from the valence band or from distant atoms. Whether a defect holds a charge was tested only in PBEsol or r²SCAN, so a state that is left out might be held with the Fermi level between r²SCAN's band edge and HSE06's. The p-type limit lies beyond r²SCAN's own band edge, so such a state could pin the Fermi level sooner. A hole or an electron in a wide orbital that is made of a band's own states is taken to move with that band's edge from r²SCAN to HSE06. The formation energies above include that change, which is 0.25 eV for Dy on O (3−, spin 1).", "The remaining notes are on the crystal's structure and ground state.", "Only estimates put some other structures of this formula higher, so one may still be lower. They rest partly on a stored DFT result in VASP's r²SCAN+rVV10, shifted by a fit to the scale of our DFT code's r²SCAN, and partly on a structure that a learned potential relaxed, and DFT didn't."]}, "run_times": {"this_property": ["Our DFT code, r²SCAN single point (40 atoms, 3×3×3 k-mesh): 10 s on 4 vCPUs (AMD EPYC).", "Our DFT code, HSE06 single point with band energies (40 atoms, 2×2×2 k-mesh, bands at 2 k-points): 2.6 min on 16 vCPUs (AMD EPYC).", "Our DFT code, r²SCAN single point with band energies (40 atoms, 32 k-points, bands at 4 k-points): 18 s on 4 vCPUs (AMD EPYC).", "Our DFT code, r²SCAN DFPT Γ-point phonons, permittivity and Born charges with their ground state (40 atoms, 3×3×3 k-mesh): 9.3 min on 16 vCPUs (AMD EPYC).", "pydefect, finite-size charge corrections, 92 runs: 2 to 4 s each on 4 vCPUs, summing to 3.5 min.", "Our DFT code, r²SCAN DFPT permittivity and Born charges with their ground state (40 atoms, 3×3×3 k-mesh): 87 s on 16 vCPUs (AMD EPYC).", "Our DFT code, RPA@r²SCAN dielectric matrix at one q-point with its ground state (40 atoms, 1 k-point, 2,483 empty bands, 100 eV screening cutoff): 50 s on 16 vCPUs (AMD EPYC).", "Our DFT code, DD-RSH-CAM single point (40 atoms, 2×2×2 k-mesh): 90 s on 16 vCPUs (AMD EPYC).", "Our DFT code, DD-RSH-CAM's screened stand-in single point with band energies (40 atoms, 2×2×2 k-mesh, bands at 2 k-points): 3.1 min on 16 vCPUs (AMD EPYC).", "Its runs, timed or not, include those on the perfect crystal, and any on an element, but not those behind its hull of competing phases."]}}